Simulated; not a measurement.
{"formula": "Ti6MoRh5", "space_group": "Cmmm", "property": "optical response and colour of a metal", "method": {"name": "r²SCAN", "program": "dft", "known_error": "In our tests on 21 metals, its reflectance near 633 nm missed the measured one by 4 percentage points in the median, but by 19 to 28 in copper, TiN and AuAl₂, and in an earlier test by 38 in VN."}, "notes": ["The spectrum is that of independent particles, without local fields or spin–orbit coupling. The free electrons' damping isn't calculated, but taken as 0.1 eV. The transitions between bands are smeared by 0.1 eV, and their lifetimes, which would smooth peaks and dips, are left out.", "A reflectance is a flat surface's at normal incidence, and the colour is that of its mirror reflection in daylight. They and ε are means over polarisations. The film is free-standing and has that mean ε, and the sunlight is AM1.5G. The sphere is far smaller than the wavelength, and a value for a range is a mean over photon energy. The dip is the lowest clear local minimum from 390 to 750 nm, and its place is only rough.", "The lowest plasmon is taken as the first energy at which ε₁ rises through zero with an ε₂ under 2, or under 5 if that zero is sharp. The strongest peak of energy loss can lie far higher. Over 8 eV ε₁ often grazes zero, so the plasmon can be many eV wide, and another zero could have counted. Its energy hasn't been tested against measurement."], "structure": {"cell": {"a": 4.345, "b": 13.044, "c": 6.267}, "sites": [["Ti", "4k", 0, 0, 0.2473], ["Ti", "8n", 0, 0.3348, 0.2493], ["Mo", "2b", 0.5, 0, 0], ["Rh", "2c", 0.5, 0, 0.5], ["Rh", "4i", 0, 0.1694, 0], ["Rh", "4j", 0, 0.167, 0.5]], "relaxed_in": "r²SCAN", "starting_structure": "a calculated one from the Alexandria database"}, "values": {"unscreened_plasma_energy_of_free_electrons_eV": 4.12, "least_unscreened_plasma_energy_over_polarisations_eV": 3.73, "polarisation_of_plasmon_and_onset": "along c", "lowest_plasmon_eV": 10.72, "interband_onset_eV": null, "reflectance_percent": {"450 nm": 55, "550 nm": 56, "633 nm": 55, "650 nm": 55}, "permittivity_at_633_nm": {"ε1": 8.3, "ε2": 28}, "dip_in_reflectance": {"wavelength_nm": 390, "reflectance_percent": 50}, "interband_ε2": {"0.5 eV": 63, "0.75 eV": 31, "1 eV": 26, "1.25 eV": 25, "1.5 eV": 26, "2 eV": 28, "3 eV": 19, "5 eV": 13}, "colour_CIELAB": {"L*": 80, "a*": -1, "b*": 1, "C*": 1}, "sunlight_absorbed_by_an_opaque_piece_percent": 42, "daylight_through_a_10_nm_film_percent": 16, "width_of_hyperbolic_range_eV": 0.0, "absorption_of_a_small_sphere_in_water_um2_per_um3": {"400 to 700 nm": 10, "700 to 1350 nm": 4.9}, "mean_interband_ε2_from_800_to_2500_nm": 30}, "ground_state": {"method": "r²SCAN", "program": "dft", "energy_above_hull_meV_per_atom": 8, "magnetic_order": "none"}, "notes_on_the_results": {"notes": ["The free electrons' plasma energy is 4.12 eV (3.9 along a, 3.7 along b and 4.7 along c). The plasmon is given for light polarised along c, where the crystal conducts best. That polarisation's ε₁ first rises through zero at 1.26 eV, but with an ε₂ of 24 that is too damped to count as a plasmon. The lowest zero that is sharp, or has little loss, is the plasmon at 10.72 eV.", "Up to 8 eV, the mean ε₂ of the transitions between bands has a local peak of 24 at 3.8 eV. For light polarised along c, the ε₂ of the transitions between bands is already over 1 at 0.3 eV, the lowest energy that is looked at, so no onset is given. A clear window, in which it stays under 1 just above the plasmon, is looked for only where the plasmon lies under 5 eV.", "At 633 nm, depending on the polarisation, it reflects 58% along a, 56% along b and 51% along c, a contrast of 6 points by the unrounded values.", "The absorption of a small sphere of it in water has no strong, clear peak between 0.5 and 5 eV, but rises to 38 μm² per μm³ by 5 eV. The sphere's plasmon needs ε₁ near −3.5 and a small ε₂.", "From 2.52 eV to 2.92 eV, ε₁ is negative for one polarisation and positive for another, and that is the widest of several such stretches. But to count as hyperbolic it has to be larger in size than ε₂ in both, and no such range is 0.05 eV wide. Within that stretch it comes nearest at 2.68 eV, where ε is 1.6 + 21i along a, −1.3 + 22i along b and 1.3 + 26i along c."]}, "run_times": {"this_property": ["r²SCAN single point with independent-particle optics (12 atoms, 320 k-points, 80-point k-mesh for the optics, 203 bands, k·p interpolation between the k-points): 2.9 min on 4 vCPUs (AMD EPYC)."]}}